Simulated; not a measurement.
{"film": "amorphous InGaZnO₄ (cooled at 3 K/ps)", "defect": "none", "method": "Plane-wave PAW DFT in VASP 6.6.1, with the potentials In_d, Ga_d_GW, Zn, O and H, at 450 eV, in a periodic amorphous cell of about 72 metal atoms, made self-consistent at the one k-point (¼, ¼, ¼). Each run begins with a rough one in PBEsol, which in a charged cell gives a BRMIX warning, as it starts from neutral atoms. Every run is a single point at a structure that r²SCAN relaxed in our DFT code, in a cell that a learned potential had quenched. The O K edge is the absorption of X-rays by one O's 1s electron, in the dipole approximation, as the mean of three polarisations. The cell is made self-consistent, without spin, with a whole 1s electron or half of one taken from that O and from the cell, in the meta-GGA r²SCAN or LAK. With that density held, the empty levels are found at four special k-points. A line's energy is its level, plus the cost in total energy of the whole hole in the same functional, plus one constant for each method, which puts crystalline ZnO's highest peak at 537.6 eV, the median of seven published spectra, which span 1.1 eV. Lines are Gaussians, 1 eV wide at half height, and there are no vibrations or excitations of a second electron. Everything is for 528 to 548 eV. The edge is where the cross-section first reaches 0.25 Mb, the mean energy is weighted by it, and a peak is a maximum that stands out by 3% of the highest. An initial-state shift is the depth of r²SCAN's 1s level with no hole, less the mean in the perfect cell. The O were drawn at random. In, Ga and Zn count as bonded to O within 2.65, 2.35 and 2.5 Å, and to H within 2.45, 2.2 and 2.25, and H to O within 1.3.", "film's_making": "The film is modelled by 8 cubic, periodic and stoichiometric cells of 168 atoms, with no surface and no hydrogen of their own. A learned potential cooled each from a melt, at 3 K/ps from 1,900 to 700 K, at no pressure. r²SCAN relaxed the cells to zero pressure, though a cube keeps a shear stress of about 1 GPa, and aged them: it put a vacancy (neutral, and +2) or a proton at each O, or a hydride beside each metal atom, relaxed, undid that and relaxed again, and kept any form that was over 0.04 eV lower with no O–O or metal–metal bond. A wider search can still find lower ones. A sputtered or ALD film isn't made so, and its structure may differ.", "known_errors": "At three sites in r²SCAN with a whole hole, a 3×3×3 mesh in place of the four k-points changed the cross-section by 1% on average, and moved the edge and peaks by at most 0.1 eV, though a faint peak can come or go. No larger cell was tried, and no second code has repeated a spectrum.", "lab_check": "Six measured peaks of crystalline β-Ga₂O₃, In₂O₃ and Mg(OH)₂ were compared with our nearest ones. On the scale that we had fixed beforehand, from the highest peaks of ZnO and MgO, r²SCAN's with a whole hole were 1.0 eV off on average, or 30% of the peaks' spacing, which misses our bar of 15%. That matched different peaks of MgO, so after seeing the spectra we set the scale here on ZnO alone. On it the miss is 0.5 eV (15%) with a whole hole in either functional, which is no fresh test. Half a hole does as well on the oxides, but gives no separate first peak in the hydroxide. The heights weren't checked, and we found no measured spectrum of a film like these or of a defect.", "series": "O K edges: perfect cells of amorphous InGaZnO₄ (cooled at 3 K/ps)", "cell": {"name": "cell 7", "atoms": "In24 Ga24 Zn24 O96", "side_Å": 12.9, "film's_density_g/cm³": 5.88}, "atoms": [{"O": "atom 77", "neighbours_(and_how_many_O_each_metal_has)": "Ga at 1.81 Å (4 O), In at 2.05 Å (5 O), In at 2.13 Å (6 O)", "initial-state_shift_in_r²SCAN_eV": -0.09, "cross-section_in_Mb_at_every_0.5_eV_from_528_eV": {"r²SCAN, whole hole": "0.00 0.00 0.00 0.00 0.00 0.01 0.04 0.12 0.28 0.44 0.53 0.56 0.59 0.65 0.76 0.98 1.24 1.16 0.93 0.87 0.80 0.70 0.70 0.72 0.70 0.58 0.43 0.35 0.32 0.31 0.31 0.31 0.29 0.29 0.28 0.26 0.26 0.27 0.28 0.30 0.33"}, "peaks_in_eV_(and_Mb)": {"r²SCAN, whole hole": "536.1 (1.25)", "r²SCAN, half a hole": "536.3 (1.28), 539.6 (1.06)", "LAK, whole hole": "536.0 (1.18), 539.5 (0.71)"}, "edge_eV": {"r²SCAN, whole hole": 531.91, "r²SCAN, half a hole": 531.84, "LAK, whole hole": 531.88}, "mean_energy_eV": {"r²SCAN, whole hole": 538.41, "r²SCAN, half a hole": 538.77, "LAK, whole hole": 538.36}}, {"O": "atom 111", "neighbours_(and_how_many_O_each_metal_has)": "Ga at 1.89 Å (5 O), Zn at 2.05 Å (4 O), Zn at 2.10 Å (5 O), In at 2.19 Å (4 O)", "initial-state_shift_in_r²SCAN_eV": 0.16, "cross-section_in_Mb_at_every_0.5_eV_from_528_eV": {"r²SCAN, whole hole": "0.00 0.00 0.00 0.00 0.00 0.01 0.06 0.18 0.35 0.48 0.54 0.64 0.84 1.07 1.19 1.01 0.80 0.77 0.79 0.76 0.71 0.60 0.53 0.52 0.51 0.49 0.51 0.52 0.51 0.53 0.51 0.39 0.31 0.32 0.35 0.33 0.34 0.36 0.36 0.36 0.36"}, "peaks_in_eV_(and_Mb)": {"r²SCAN, whole hole": "534.9 (1.19), 542.6 (0.53)", "r²SCAN, half a hole": "535.0 (1.15), 536.8 (1.02), 542.5 (0.69)", "LAK, whole hole": "534.8 (1.16), 542.7 (0.52)"}, "edge_eV": {"r²SCAN, whole hole": 531.71, "r²SCAN, half a hole": 531.45, "LAK, whole hole": 531.59}, "mean_energy_eV": {"r²SCAN, whole hole": 538.56, "r²SCAN, half a hole": 538.8, "LAK, whole hole": 538.5}}, {"O": "atom 143", "neighbours_(and_how_many_O_each_metal_has)": "Ga at 1.84 Å (4 O), Ga at 1.88 Å (4 O), In at 2.09 Å (6 O)", "initial-state_shift_in_r²SCAN_eV": 0.05, "cross-section_in_Mb_at_every_0.5_eV_from_528_eV": {"r²SCAN, whole hole": "0.00 0.00 0.00 0.00 0.00 0.00 0.01 0.04 0.09 0.17 0.35 0.69 1.11 1.23 1.13 1.01 0.93 0.87 0.77 0.72 0.65 0.58 0.62 0.62 0.56 0.50 0.49 0.48 0.48 0.42 0.35 0.31 0.34 0.38 0.39 0.39 0.37 0.36 0.39 0.39 0.33"}, "peaks_in_eV_(and_Mb)": {"r²SCAN, whole hole": "534.4 (1.24), 539.3 (0.63), 547.2 (0.40)", "r²SCAN, half a hole": "536.0 (1.14), 544.4 (0.47), 546.8 (0.47)", "LAK, whole hole": "534.4 (1.26), 539.3 (0.60), 547.2 (0.39)"}, "edge_eV": {"r²SCAN, whole hole": 532.76, "r²SCAN, half a hole": 532.86, "LAK, whole hole": 532.71}, "mean_energy_eV": {"r²SCAN, whole hole": 538.78, "r²SCAN, half a hole": 539.14, "LAK, whole hole": 538.7}}, {"O": "atom 108", "neighbours_(and_how_many_O_each_metal_has)": "Zn at 1.96 Å (4 O), Zn at 2.02 Å (4 O), Zn at 2.09 Å (4 O), In at 2.20 Å (6 O)", "initial-state_shift_in_r²SCAN_eV": 0.17, "cross-section_in_Mb_at_every_0.5_eV_from_528_eV": {"r²SCAN, whole hole": "0.00 0.00 0.00 0.00 0.00 0.01 0.03 0.10 0.23 0.43 0.73 1.12 1.41 1.33 0.96 0.72 0.73 0.81 0.73 0.65 0.63 0.64 0.63 0.55 0.49 0.44 0.39 0.30 0.28 0.34 0.36 0.33 0.32 0.32 0.31 0.32 0.32 0.34 0.37 0.40 0.43"}, "peaks_in_eV_(and_Mb)": {"r²SCAN, whole hole": "534.1 (1.44), 536.5 (0.81), 542.8 (0.36)", "r²SCAN, half a hole": "534.3 (1.39), 536.4 (1.03), 538.5 (0.88), 542.4 (0.45)", "LAK, whole hole": "534.0 (1.43), 536.5 (0.77)"}, "edge_eV": {"r²SCAN, whole hole": 532.05, "r²SCAN, half a hole": 531.96, "LAK, whole hole": 531.91}, "mean_energy_eV": {"r²SCAN, whole hole": 538.2, "r²SCAN, half a hole": 538.43, "LAK, whole hole": 538.13}}, {"O": "atom 166", "neighbours_(and_how_many_O_each_metal_has)": "Ga at 1.82 Å (4 O), Ga at 1.83 Å (4 O), Zn at 2.00 Å (4 O)", "initial-state_shift_in_r²SCAN_eV": 0.32, "cross-section_in_Mb_at_every_0.5_eV_from_528_eV": {"r²SCAN, whole hole": "0.00 0.00 0.00 0.00 0.00 0.00 0.01 0.04 0.12 0.24 0.38 0.58 0.79 0.88 0.95 1.05 0.97 0.79 0.74 0.88 0.96 0.84 0.73 0.69 0.68 0.68 0.63 0.55 0.48 0.43 0.39 0.36 0.33 0.32 0.34 0.34 0.33 0.35 0.36 0.37 0.35"}, "peaks_in_eV_(and_Mb)": {"r²SCAN, whole hole": "535.6 (1.05), 537.9 (0.97)", "r²SCAN, half a hole": "535.6 (1.04), 537.9 (1.08)", "LAK, whole hole": "535.5 (0.96), 537.8 (0.94)"}, "edge_eV": {"r²SCAN, whole hole": 532.55, "r²SCAN, half a hole": 532.62, "LAK, whole hole": 532.48}, "mean_energy_eV": {"r²SCAN, whole hole": 538.92, "r²SCAN, half a hole": 539.36, "LAK, whole hole": 538.88}}, {"O": "atom 128", "neighbours_(and_how_many_O_each_metal_has)": "Ga at 1.87 Å (4 O), Zn at 1.97 Å (4 O), Zn at 2.00 Å (4 O), In at 2.20 Å (6 O)", "initial-state_shift_in_r²SCAN_eV": 0.3, "cross-section_in_Mb_at_every_0.5_eV_from_528_eV": {"r²SCAN, whole hole": "0.00 0.00 0.00 0.00 0.00 0.00 0.01 0.03 0.09 0.18 0.30 0.52 0.83 1.05 1.09 0.99 0.87 0.85 0.94 1.06 1.04 0.91 0.89 0.82 0.73 0.65 0.56 0.48 0.40 0.35 0.30 0.27 0.26 0.27 0.30 0.32 0.30 0.26 0.25 0.25 0.27"}, "peaks_in_eV_(and_Mb)": {"r²SCAN, whole hole": "534.8 (1.10), 537.7 (1.08), 545.4 (0.32)", "r²SCAN, half a hole": "535.1 (0.97), 538.8 (1.20), 545.0 (0.40)", "LAK, whole hole": "534.7 (1.10), 537.6 (1.04), 545.4 (0.31)"}, "edge_eV": {"r²SCAN, whole hole": 532.83, "r²SCAN, half a hole": 532.94, "LAK, whole hole": 532.83}, "mean_energy_eV": {"r²SCAN, whole hole": 538.58, "r²SCAN, half a hole": 538.99, "LAK, whole hole": 538.55}}, {"O": "atom 164", "neighbours_(and_how_many_O_each_metal_has)": "Ga at 1.85 Å (4 O), Ga at 2.04 Å (5 O), Ga at 2.19 Å (5 O), In at 2.19 Å (7 O)", "initial-state_shift_in_r²SCAN_eV": -0.24, "cross-section_in_Mb_at_every_0.5_eV_from_528_eV": {"r²SCAN, whole hole": "0.00 0.00 0.00 0.00 0.00 0.01 0.03 0.07 0.14 0.27 0.42 0.69 0.99 1.11 1.01 0.86 0.76 0.67 0.64 0.66 0.71 0.71 0.73 0.75 0.75 0.78 0.85 0.78 0.63 0.48 0.36 0.30 0.29 0.34 0.37 0.37 0.36 0.36 0.38 0.36 0.35"}, "peaks_in_eV_(and_Mb)": {"r²SCAN, whole hole": "534.5 (1.11), 541.0 (0.85), 547.0 (0.38)", "r²SCAN, half a hole": "534.7 (1.00), 541.1 (1.11), 544.7 (0.45)", "LAK, whole hole": "534.5 (1.06), 541.1 (0.82), 545.0 (0.38)"}, "edge_eV": {"r²SCAN, whole hole": 532.44, "r²SCAN, half a hole": 532.59, "LAK, whole hole": 532.35}, "mean_energy_eV": {"r²SCAN, whole hole": 538.96, "r²SCAN, half a hole": 539.33, "LAK, whole hole": 538.97}}, {"O": "atom 101", "neighbours_(and_how_many_O_each_metal_has)": "Ga at 1.83 Å (5 O), In at 2.10 Å (6 O), In at 2.15 Å (5 O)", "initial-state_shift_in_r²SCAN_eV": -0.61, "cross-section_in_Mb_at_every_0.5_eV_from_528_eV": {"r²SCAN, whole hole": "0.00 0.00 0.00 0.00 0.00 0.02 0.06 0.17 0.38 0.61 0.74 0.75 0.68 0.62 0.52 0.52 0.71 0.80 0.79 0.85 0.90 0.88 0.85 0.78 0.66 0.59 0.56 0.51 0.44 0.37 0.31 0.31 0.31 0.30 0.31 0.31 0.34 0.35 0.34 0.34 0.36"}, "peaks_in_eV_(and_Mb)": {"r²SCAN, whole hole": "533.3 (0.75), 538.1 (0.90)", "r²SCAN, half a hole": "533.3 (0.74), 539.1 (1.06)", "LAK, whole hole": "533.4 (0.74), 538.1 (0.86)"}, "edge_eV": {"r²SCAN, whole hole": 531.71, "r²SCAN, half a hole": 531.53, "LAK, whole hole": 531.7}, "mean_energy_eV": {"r²SCAN, whole hole": 538.63, "r²SCAN, half a hole": 538.9, "LAK, whole hole": 538.63}}], "mean_spectrum_of_those_atoms": {"cross-section_in_Mb_at_every_0.5_eV_from_528_eV": {"r²SCAN, whole hole": "0.00 0.00 0.00 0.00 0.00 0.01 0.03 0.09 0.21 0.35 0.50 0.69 0.91 1.00 0.95 0.89 0.87 0.84 0.79 0.81 0.80 0.73 0.71 0.68 0.63 0.59 0.55 0.50 0.44 0.40 0.36 0.32 0.31 0.32 0.33 0.33 0.33 0.33 0.34 0.35 0.35", "r²SCAN, half a hole": "0.00 0.00 0.00 0.00 0.01 0.02 0.07 0.14 0.24 0.33 0.44 0.60 0.78 0.90 0.92 0.94 0.97 0.95 0.95 0.97 0.93 0.91 0.92 0.90 0.84 0.78 0.73 0.66 0.60 0.53 0.45 0.40 0.39 0.40 0.40 0.38 0.38 0.39 0.39 0.39 0.39", "LAK, whole hole": "0.00 0.00 0.00 0.00 0.00 0.01 0.04 0.11 0.23 0.36 0.51 0.71 0.91 0.99 0.93 0.85 0.84 0.81 0.76 0.77 0.76 0.70 0.67 0.65 0.60 0.56 0.53 0.48 0.43 0.40 0.36 0.32 0.30 0.31 0.33 0.33 0.32 0.33 0.33 0.34 0.34"}, "peaks_in_eV_(and_Mb)": {"r²SCAN, whole hole": "534.5 (1.00)", "r²SCAN, half a hole": "536.0 (0.97)", "LAK, whole hole": "534.5 (0.99)"}, "edge_eV": {"r²SCAN, whole hole": 532.14, "r²SCAN, half a hole": 532.07, "LAK, whole hole": 532.09}, "mean_energy_eV": {"r²SCAN, whole hole": 538.63, "r²SCAN, half a hole": 538.97, "LAK, whole hole": 538.59}}, "run_times": ["r²SCAN ground state, with core levels and field gradients, in VASP (168 atoms): 1,044 s on 16 vCPUs (Intel Xeon).", "r²SCAN single point with a core hole, and its absorption at that density, in VASP, 8 runs (168 atoms): 1,740 to 3,530 s each on 16 vCPUs (AMD EPYC, Intel Xeon).", "r²SCAN single point with half a core hole, and its absorption at that density, in VASP, 8 runs (168 atoms): 1,913 to 3,667 s each on 16 vCPUs (AMD EPYC, Intel Xeon).", "LAK single point with a core hole, and its absorption at that density, in VASP, 8 runs (168 atoms): 2,282 to 3,570 s each on 16 vCPUs (AMD EPYC, Intel Xeon).", "LAK ground state, with core levels and field gradients, in VASP (168 atoms): 1,050 s on 16 vCPUs (Intel Xeon)."]}